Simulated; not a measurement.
{"formula": "Ag2O(SeO4)", "space_group": "Pnnm", "property": "effective masses", "method": {"name": "r²SCAN without spin–orbit coupling or phonons, as the bare bands' conductivity masses, averaged over each edge's carriers at 300 K", "program": "The DFT code and BoltzTraP2 26.3.1", "known_error": "We have no test on magnets, whose masses depend strongly on the functional."}, "notes": ["A carrier's mass is the harmonic mean over directions.", "The distance to the next band is the least at one k-point, among the states within 0.1 eV of the edge.", "The moments are held in their order, which a real crystal may have lost at 300 K. Another order, even of nearly the same energy, can halve or double a heavy mass.", "Coordinates of k are in the reciprocal axes of the conventional cell.", "The remaining notes are on the crystal's structure and ground state.", "r²SCAN can choose the wrong magnetic order, or give one to a crystal that really has none."], "caution": "Some of these results are doubtful; see the notes after them.", "structure": {"cell": {"a": 8.929, "b": 9.168, "c": 6.635}, "sites": [["Ag", "4e", 0, 0, 0.2466], ["Ag", "4g", 0.3398, 0.122, 0], ["Se", "4g", 0.2782, 0.7435, 0], ["O", "4g", 0.1179, 0.0632, 0], ["O", "4g", 0.3666, 0.5783, 0], ["O", "4g", 0.4105, 0.8704, 0], ["O", "8h", 0.1772, 0.7533, 0.2047]], "relaxed_in": "r²SCAN", "starting_structure": "a calculated one from the Alexandria database"}, "values": {"electron_mass_mₑ": 1.9, "electron_masses_by_direction_mₑ": {"along c": 0.69, "along a": 14, "along b": 35}, "electron_density_of_states_mass_mₑ": 6.8, "effective_density_of_conduction_states_at_300_K_per_cm3": 4.4e+20, "conduction_bottom_at": "zone-boundary point k = (0, 0, 0.5)", "distance_to_the_next_conduction_band_of_its_spin_eV": 0.0, "hole_mass_mₑ": 1.4, "hole_masses_by_direction_mₑ": {"along a": 0.63, "along c": 2.4, "along b": 4.4}, "hole_density_of_states_mass_mₑ": 2.8, "effective_density_of_valence_states_at_300_K_per_cm3": 1.2e+20, "valence_top_at": "near k = (0, 0, 0.33)", "distance_to_the_next_valence_band_of_its_spin_eV": 0.0}, "ground_state": {"method": "r²SCAN", "program": "dft", "energy_above_hull_meV_per_atom": 95, "magnetic_order": "antiferromagnetic"}, "notes_on_the_results": {"notes": ["Two bands of one spin meet at the conduction bottom, to within 5 meV.", "The gap of these bands, 0.37 eV, is well under HSE06's, 1.29, so their edges may be other states than the real ones, or have other shapes.", "The remaining notes are on the crystal's structure and ground state.", "In r²SCAN, a gap as narrow as this crystal's is often half the real one, or less."]}, "run_times": {"this_property": ["r²SCAN single point with band energies, 9 runs (32 atoms, 72 k-points, spin-polarised): from 68 s (bands at 2 k-points) to 7.1 min (bands at 160 k-points) on 16 vCPUs (Intel Xeon), summing to 37 min.", "BoltzTraP2, band interpolation and Boltzmann transport (32 atoms, 12 bands, 500 irreducible k-points): 13 s on 4 vCPUs (AMD EPYC).", "Together these used 9.9 vCPU-hours."]}}